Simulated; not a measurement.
{"formula": "Al10Ge2O19", "space_group": "Cmc2_1", "property": "refractive index and optical absorption", "method": {"name": "r²SCAN by independent particles, moved to HSE06's gap, without excitons, local fields, phonons or spin–orbit coupling", "program": "dft", "known_error": "In our tests on 54 crystals with direct gaps over 1.2 eV, it missed the refractive index measured below the gap by 3% on average, while Abbe numbers were about a quarter too high, and absorption near the edge was often only half the measured."}, "notes": ["The remaining notes are on the crystal's structure and ground state.", "The gap in r²SCAN is typically 20 to 30% too narrow, by our tests."], "structure": {"cell": {"a": 5.866, "b": 30.504, "c": 7.754}, "sites": [["Al", "4a", 0, 0.0236, 0], ["Al", "4a", 0, 0.0986, 0.3449], ["Al", "4a", 0, 0.2767, 0.0299], ["Al", "4a", 0, 0.3557, 0.3635], ["Al", "4a", 0, 0.4016, 0.8438], ["Al", "4a", 0, 0.4716, 0.5138], ["Al", "8b", 0.2431, 0.4411, 0.1712], ["Al", "8b", 0.2472, 0.3147, 0.6992], ["Ge", "4a", 0, 0.118, 0.9658], ["Ge", "4a", 0, 0.2552, 0.3871], ["O", "4a", 0, 0.0257, 0.6053], ["O", "4a", 0, 0.0758, 0.1267], ["O", "4a", 0, 0.0982, 0.7579], ["O", "4a", 0, 0.1535, 0.2719], ["O", "4a", 0, 0.2254, 0.139], ["O", "4a", 0, 0.282, 0.5899], ["O", "4a", 0, 0.3033, 0.2409], ["O", "4a", 0, 0.3428, 0.8011], ["O", "4a", 0, 0.4022, 0.2446], ["O", "4a", 0, 0.4275, 0.6506], ["O", "4a", 0, 0.4753, 0.0988], ["O", "8b", 0.2447, 0.1524, 0.9885], ["O", "8b", 0.2468, 0.0893, 0.4586], ["O", "8b", 0.2463, 0.2764, 0.8996], ["O", "8b", 0.249, 0.468, 0.3876]], "relaxed_in": "r²SCAN", "starting_structure": "a calculated one from the Materials Project"}, "values": {"refractive_index_at_long_wavelengths": 1.64, "electronic_permittivity": 2.7, "refractive_index_at_589_nm": 1.66, "refractive_index_at_589_nm_by_polarisation": {"along a": 1.65, "along b": 1.66, "along c": 1.66}, "birefringence_at_long_wavelengths": 0.014, "birefringence_at_589_nm": 0.015, "abbe_number": 63, "onset_of_direct_absorption_at_1_per_μm_eV": 5.47, "onset_above_band_gap_eV": 1.31, "onset_of_direct_absorption_at_10_per_μm_eV": 7.07, "direct_absorption_at_589_nm_per_μm": 0, "efficiency_of_an_ideal_solar_cell_0.5_μm_thick_by_direct_absorption_percent": 0.0}, "ground_state": {"method": "r²SCAN", "program": "dft", "energy_above_hull_meV_per_atom": 67, "magnetic_order": "none"}, "notes_on_the_results": {"notes": ["Every transition is moved up by 1.14 eV, which makes the least direct gap 4.21 eV, as in HSE06. The band gap in HSE06 is 4.16 eV, and without phonons nothing is absorbed between the two.", "The transition across r²SCAN's least direct gap, at Γ, is forbidden or nearly so: its Kane energy 2|p|²/m is under 0.01 eV. The first transition at that point whose mean Kane energy is 1 eV or more lies 2.59 eV higher.", "Direct absorption that is under 1 per μm, but can still matter in a thick piece, begins at the least direct gap of 4.21 eV.", "Some polarisation reaches 1 per μm at 4.94 eV, and at 5.57 eV all of them do, a spread of 0.63 eV. By axis, it is first reached at 5.51 eV along a, 4.94 eV along b and 5.57 eV along c.", "The onsets share the error of HSE06's gap. In our tests on crystals other than halides to which it gave 4 to 6 eV, HSE06 missed 14 measured band gaps by 0.4 eV on average, nearly always too narrow, and 28 edges of absorption by as much, either way."]}, "run_times": {"this_property": ["HSE06 single point with band energies (62 atoms, 15 k-points, bands at 5 k-points): 50 s on 32 vCPUs (AMD EPYC).", "r²SCAN single point with independent-particle optics, 2 runs (62 atoms, 36 k-points): 45 s (1 k-point for the optics, 90 empty bands) and 12 min (160 empty bands) on 16 vCPUs (AMD EPYC).", "Together these used 3.9 vCPU-hours."]}}